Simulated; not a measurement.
{"formula": "SrMnSbF", "space_group": "P4/nmm", "property": "magnetic ground state among collinear orders", "method": {"name": "r²SCAN", "program": "dft", "known_error": "On insulators without a U in our tests, it told rightly whether a magnet has a net moment or is an antiferromagnet in 124 of 135, missed measured ordered moments by 0.4 μB on average, and gave an order to 9 of 22 that really have none."}, "notes": ["The moments are spins alone, and a site's is that within a sphere whose radius is about 0.4 of its atom's shortest bond.", "The values with spin–orbit coupling rest on a further run, with no atom moved and the spins started along c. All the others leave it out."], "caution": "Some of these results are doubtful; see the notes after them.", "structure": {"origin_choice": 2, "cell": {"a": 4.321, "c": 9.477}, "sites": [["Sr", "2c", 0.25, 0.25, 0.3638], ["Mn", "2a", 0.75, 0.25, 0], ["Sb", "2c", 0.25, 0.25, 0.8222], ["F", "2b", 0.75, 0.25, 0.5]], "relaxed_in": "r²SCAN", "starting_structure": "a calculated one from the Materials Project"}, "values": {"magnetic_order": "antiferromagnetic", "kind_of_order_is_decided_in_this_method": true, "net_moment_μB_per_formula_unit": 0.0, "site_moments_μB": {"Mn": [4.12, -4.12]}, "with_spin_orbit": {"sizes_of_spin_moments_μB": {"Mn": 4.12}}, "without_it_on_the_same_k_points": {"sizes_of_spin_moments_μB": {"Mn": 4.12}}, "list_of_orders": [{"order": "spins opposed in all of the Mn–Mn pairs at 3.08 Å, none at 4.35 Å and all at 9.51 Å", "energy_meV_per_magnetic_atom": -334}, {"order": "the ground state's order (spins opposed in all of the Mn–Mn pairs at 3.08 Å, none at 4.35 Å and none at 9.51 Å)", "energy_meV_per_magnetic_atom": -334}, {"order": "spins opposed in half of the Mn–Mn pairs at 3.08 Å, all at 4.35 Å and all at 9.51 Å", "energy_meV_per_magnetic_atom": -261}, {"order": "spins opposed in half of the Mn–Mn pairs at 3.08 Å, all at 4.35 Å and none at 9.51 Å", "energy_meV_per_magnetic_atom": -261}, {"order": "parallel spins", "energy_meV_per_magnetic_atom": 0}]}, "ground_state": {"method": "r²SCAN", "program": "dft", "energy_above_hull_meV_per_atom": 0}, "notes_on_the_results": {"notes": ["By their coarse meshes of k-points, the list's energies can be several meV off.", "Spins are opposed in all of the Mn–Mn pairs at 3.06 Å and in none at 4.32 Å. The spins form alternating (100) layers, 2.2 Å apart.", "This is the lowest state found from eight collinear starts. The list's distances and energies, per Mn, are from rougher runs with fewer k-points, on the structure relaxed from parallel spins. With the two compared states relaxed and with the full k-points, this state lies 347 meV per Mn below parallel spins. The list leaves out further states, from −213 up. In the list, the state at 0 is a metal.", "Without a U, the gap in r²SCAN of a compound with moments on an open d shell can be several times too narrow."]}}